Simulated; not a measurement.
{"kind": "the pinning of a ferroelectric domain wall by a point defect", "material": "AlN", "phase": "wurtzite (P6₃mc), whose non-polar parent has flat hexagonal layers. That phase is assumed, and needn't be the stable one, nor switch in practice", "condition": "on its own relaxed lattice", "wall": "180° wall on (10-10), the zigzag inversion boundary IDB*", "defect": "Sc in place of Al paired with Sc in place of Al, neutral", "site": "at (0.333, 0.667, 0) and (−0.333, 0.333, 0.5) of the non-polar parent's cell", "method": "Plane-wave PAW DFT at 0 K, with no applied field and no zero-point energy, in our DFT code, whose builds are named with the runs below. The main method is r²SCAN+rVV10, on whose forces the structures were relaxed. The periodic cell has 216 sites and two walls, and is 24 Å long. Its vectors are held at the clean cell's, midway through a step. The defect repeats every 9.3 Å along the wall, one to 93 Å², and every energy is for that area. One wall was put at 4 places, 2.7 Å apart. At each, the defect began on its own site, wherever the switching had carried that, and its diffusion wasn't searched. Deep in a domain the defect lies 8.1 Å or more from either wall. Each time DFT relaxed it, the learned potential PET-MAD then relaxed 11 shaken copies, and DFT tried the lowest other forms that it found, and those from the wall's other places, if any. A wall's stated distance leaves out any slide or lean of under a fifth of a step. At its lowest place, the host's moves and any empty site count from a clean cell whose wall lies only about there, which can shift them by 0.1 Å or more. A climbing elastic band joins each place to the next. It began on the clean wall's path, and on another too where PET-MAD found a lower one from other orders of the moving rows. The wall was held flat, so that all the rows of atoms in one plane reverse together, and PET-MAD proposed the band's steps. A wall that moves row by row meets lower barriers. The values in r²SCAN, PBEsol, LDA and HSE06 are single points on the main method's structures, stretched to each one's own lattice, which tend to agree better than separate relaxations would. Our DFT code's energies are on a shifted 2×2×1 k-mesh, at a cutoff of 540 eV (510 in HSE06). Its search for lower electronic states was on for each of those points, which were closed shells, without spin.", "numerical_checks": "For 55 cases in AlN, GaN and ZnO, a cell of 1.5 or 2 times the area, with longer columns, changed 54 bindings by 0.012 eV on average (7% of their mean size, and 0.15 eV at most, though some under 0.04 eV rose by half or more), and one by 0.22 eV, or 46% (GaN's N vacancy with a charge of +3, which took another form in the wider cell). But the barrier through the defect, less the clean wall's, fell in 46 of the 47 that have one, on average by about 100% of its mean size, and in nine enough to change its sign. For three defects in PbTiO₃, at 2.25 times the area, those two changes were 27% and 87%. For six at HfO₂'s Pbca wall, at twice the area, they were 7% and 104%, and for a charged vacancy the second changed sign. At another of HfO₂'s (010) walls three bindings fell by 8 to 38%, most for a charged vacancy that had held the wall partway through a step. So barriers, and such bindings, hold only for the cell that is named. Other walls of fluorites, and the niobates, hadn't been compared so. In 16 cases VASP's bindings on the same structures differed by 4% on average. Three times as many shaken copies changed none of 15 defects in AlN, HfO₂ and PbTiO₃ by over 1 meV, but shakes can miss a lower form altogether. Only fluorites can have had such starts, and the method says if they did. ", "series": ["The 180° wall on (10-10), the zigzag inversion boundary IDB*, in AlN, on its own relaxed lattice, with a defect at (0.333, 0.667, 0) and (−0.333, 0.333, 0.5) of the non-polar parent's cell, in a supercell of 216 sites, changing the defect"], "lab_check": "No measured barrier or binding energy was found, nor any directly measured wall energy, so those are unchecked. The main method met five of six marks on walls' structure and gap, which were set beforehand. At GaN's (10-10) wall one domain's Ga layers lie 7.5 pm along c from the other's N layers, against a measured 8 ± 1 (7% less), and the wall expands by 4.7 pm, against 0 ± 4, which is the miss (1.7% of the planes' spacing; Labat et al., doi:10.1021/acsnano.5b03857). That plane is lower than (11-20), as is seen. The gap there is unchanged within 0.4%, where luminescence suggests a fall of 0.55% (arXiv:1607.04036). That met its mark only barely, so small changes of a gap shouldn't be trusted. In GaN with 31% Sc, the steps between facing columns are 2% larger for the metals, and 15% smaller for N, than those imaged in a film that its authors modelled at that share (arXiv:2312.08645).", "frame": "The wall lies in the xy plane, with the domain A above it and B below, and a step moves it upwards, so that B grows. From the non-polar parent, A's cations are shifted against its anions towards +x, and B's towards −x, and at a 90° wall both towards +z as well. A row is a line of atoms along x.", "meanings": "The binding energy is how far the lowest of the wall's places lies below the defect deep in the domain that it prefers. It's about zero or negative for a defect that repels the wall. The highest climb is the largest rise from any place to a later one as the wall passes, where steps beyond those calculated are taken to have the clean barrier.", "binding_energy_eV": {"r²SCAN+rVV10": 0.045, "r²SCAN": 0.035, "PBEsol": 0.066, "LDA": 0.069, "HSE06": 0.05}, "energy_deep_in_B_less_that_deep_in_A_eV": {"r²SCAN+rVV10": 0.0, "r²SCAN": 0.0, "PBEsol": -0.001, "LDA": -0.001, "HSE06": 0.0}, "clean_wall's_barrier_eV": {"r²SCAN+rVV10": 3.109, "r²SCAN": 3.11, "PBEsol": 2.868, "LDA": 2.976, "HSE06": 3.071}, "highest_climb_to_pass_the_defect_upwards_and_downwards_eV": {"r²SCAN+rVV10": [3.26, 3.262], "r²SCAN": [3.258, 3.26], "PBEsol": [2.982, 2.984], "LDA": [3.094, 3.096], "HSE06": [3.215, 3.217]}, "agreement": "The methods agree on the sign of the defect's binding energy to the wall, and span 49% of the largest value. The methods agree on the sign of the highest climb to pass the defect, in the harder direction, less the clean wall's barrier, and span 24% of the largest value.", "as_the_wall_passes": {"states": ["defect deep in A", "wall 2.7 Å below the pair's middle", "top of band 1", "wall 0.0 Å above the pair's middle", "top of band 2", "wall 2.7 Å above the pair's middle", "top of band 3", "wall 5.4 Å above the pair's middle", "defect deep in B"], "energies_eV": {"r²SCAN+rVV10": [0.0, 0.028, 3.217, -0.045, 3.215, 0.028, 3.143, 0.0, 0.0], "r²SCAN": [0.0, 0.027, 3.225, -0.035, 3.223, 0.027, 3.142, 0.0, 0.0], "PBEsol": [0.0, 0.014, 2.917, -0.067, 2.915, 0.015, 2.901, 0.0, -0.001], "LDA": [0.0, 0.017, 3.026, -0.07, 3.024, 0.017, 3.011, 0.0, -0.001], "HSE06": [0.0, 0.021, 3.166, -0.051, 3.164, 0.022, 3.103, 0.0, 0.0]}}, "in_r²SCAN+rVV10": {"clean_wall_energy_mJ_per_m2": 257, "single_domain": {"lattice_Å": {"a": 3.104, "c": 4.973}, "change_of_polarisation_as_the_wall_passes_by_Berry_phases_µC_per_cm2": 269.7}, "deep_in_A": {"Sc in place of Al": {"distances_to_the_nearest_counter_ions_Å": [2.03, 2.03, 2.06, 2.06, 2.85], "Bader_charge": 1.88}, "the second Sc in place of Al": {"distances_to_the_nearest_counter_ions_Å": [2.03, 2.04, 2.04, 2.07, 3.06], "Bader_charge": 1.88}, "from_the_first_part_to_the_second_Å": [2.58, 0.0, -1.84], "furthest_move_of_a_host_atom": "N, by 0.19 Å"}, "deep_in_B": {"Sc in place of Al": {"distances_to_the_nearest_counter_ions_Å": [2.03, 2.04, 2.04, 2.07, 3.06], "Bader_charge": 1.88}, "the second Sc in place of Al": {"distances_to_the_nearest_counter_ions_Å": [2.03, 2.03, 2.06, 2.06, 2.85], "Bader_charge": 1.88}, "from_the_first_part_to_the_second_Å": [2.58, 0.0, -1.84], "furthest_move_of_a_host_atom": "N, by 0.19 Å"}, "at_the_lowest_of_the_wall's_places": {"Sc in place of Al": {"distances_to_the_nearest_counter_ions_Å": [2.02, 2.02, 2.04, 2.11, 2.8], "Bader_charge": 1.88}, "the second Sc in place of Al": {"distances_to_the_nearest_counter_ions_Å": [2.02, 2.02, 2.04, 2.11, 2.8], "Bader_charge": 1.88}, "from_the_first_part_to_the_second_Å": [2.21, 0.0, -1.9], "furthest_move_of_a_host_atom": "N, by 0.21 Å"}}, "from_the_last_filled_level_to_the_first_empty_one_on_the_k-mesh_deep_in_A_deep_in_B_and_at_the_lowest_place_eV": {"r²SCAN+rVV10": [4.96, 4.96, 4.57], "HSE06": [5.92, 5.91, 5.54], "with_the_walls_and_no_defect": {"r²SCAN+rVV10": 5.5, "HSE06": 6.26}}, "structure_in_r²SCAN+rVV10": {"about": "The atoms within 3.9 Å of the first-named part of the defect at the lowest of the wall's places, in Å from it.", "atoms": ["Sc 0.000 0.000 0.000", "N -0.459 1.708 0.978", "N -0.459 -1.708 0.978", "N 0.112 0.000 -2.032", "N 2.103 0.000 0.137", "N -2.799 0.000 -0.011", "Sc 2.215 0.000 -1.895", "Al -2.321 1.604 0.903", "Al -2.321 -1.604 0.903", "Al 0.195 3.130 0.006", "Al 0.195 -3.130 0.006", "Al 0.200 -1.584 2.714", "Al 0.200 1.584 2.714", "Al 2.689 -1.567 0.911", "Al 2.689 1.567 0.911", "Al -0.475 1.566 -2.806", "Al -0.475 -1.567 -2.806", "Al -2.956 0.000 -1.906", "N -0.391 0.000 3.564", "N 0.097 3.100 -1.884", "N 0.097 -3.101 -1.884", "N 2.118 3.100 -0.011", "N 2.118 -3.101 -0.011", "N 2.096 -1.571 2.702", "N 2.096 1.571 2.702"]}, "run_times": ["r²SCAN+rVV10 relaxation of the unit cell in our DFT code, with starts or steps proposed by the learned potential PET-MAD, and its Berry phases (4 atoms): 26 s on 8 vCPUs (AMD EPYC).", "r²SCAN+rVV10 relaxations and elastic bands of a clean wall in our DFT code, with starts or steps proposed by the learned potential PET-MAD (36 atoms): 259 s on 8 vCPUs (AMD EPYC).", "r²SCAN+rVV10 single points in our DFT code, with a search for lower electronic states, 2 runs (36 to 216 atoms): 39 to 346 s each on 8 vCPUs (AMD EPYC).", "r²SCAN+rVV10 relaxations and elastic bands of the clean wall in the defect's cell, in our DFT code, with starts or steps proposed by the learned potential PET-MAD (216 atoms): 1,138 s on 16 vCPUs (AMD EPYC).", "r²SCAN+rVV10 relaxations of the defect with the wall at one place, in our DFT code, with starts or steps proposed by the learned potential PET-MAD, 6 runs (216 atoms): 142 to 192 s each on 8 vCPUs (AMD EPYC).", "r²SCAN+rVV10 relaxations in our DFT code, where the defect's forms at the wall's places differed, from each other's: 5 s on 8 vCPUs (AMD EPYC).", "r²SCAN+rVV10 elastic bands of one step of the wall, in our DFT code, with starts or steps proposed by the learned potential PET-MAD, 3 runs (216 atoms): 871 to 1,105 s each on 8 vCPUs (AMD EPYC).", "r²SCAN relaxation of the unit cell in our DFT code, with starts or steps proposed by the learned potential PET-MAD, and its Berry phases (4 atoms): 22 s on 8 vCPUs (AMD EPYC).", "r²SCAN single points in our DFT code, with a search for lower electronic states (216 atoms): 166 s on 8 vCPUs (AMD EPYC).", "PBEsol relaxation of the unit cell in our DFT code, with starts or steps proposed by the learned potential PET-MAD, and its Berry phases (4 atoms): 20 s on 8 vCPUs (AMD EPYC).", "PBEsol single points in our DFT code, with a search for lower electronic states (216 atoms): 149 s on 8 vCPUs (AMD EPYC).", "LDA relaxation of the unit cell in our DFT code, with starts or steps proposed by the learned potential PET-MAD, and its Berry phases (4 atoms): 17 s on 8 vCPUs (AMD EPYC).", "LDA single points in our DFT code, with a search for lower electronic states (216 atoms): 111 s on 8 vCPUs (AMD EPYC).", "HSE06 relaxation of the unit cell in our DFT code, with starts or steps proposed by the learned potential PET-MAD (4 atoms): 19 s on 8 vCPUs (AMD EPYC).", "HSE06 single points in our DFT code, with a search for lower electronic states, 2 runs (216 atoms): 57 to 122 s each on one H200.", "r²SCAN+rVV10 single points in our DFT code, with a search for lower electronic states (216 atoms): 650 s on 16 vCPUs (AMD EPYC).", "r²SCAN single points in our DFT code, with a search for lower electronic states (216 atoms): 641 s on 16 vCPUs (AMD EPYC).", "PBEsol single points in our DFT code, with a search for lower electronic states (216 atoms): 143 s on 16 vCPUs (AMD EPYC).", "LDA single points in our DFT code, with a search for lower electronic states (216 atoms): 140 s on 16 vCPUs (AMD EPYC)."]}